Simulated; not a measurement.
{"formula": "Ba8Al10O5(BO3)12", "space_group": "P-1", "property": "band gap", "method": {"name": "HSE06, without phonons or spin–orbit coupling, but for the values that name the coupling", "program": "dft"}, "notes": ["Coordinates of k are in the reciprocal axes of the conventional cell."], "values": {"band_gap_eV": 6.25, "gap_type": "direct", "valence_top_at": "Γ", "conduction_bottom_at": "Γ", "least_direct_gap_eV": 6.25, "band_gap_with_spin_orbit_eV": 6.25}, "structure": {"cell": {"a": 9.255, "b": 9.823, "c": 11.109, "alpha": 76.17, "beta": 73.37, "gamma": 78.04}, "sites": [["Ba", "2i", 0.2764, 0.448, 0.8558], ["Ba", "2i", 0.2891, 0.5565, 0.443], ["Ba", "2i", 0.2897, 0.072, 0.4465], ["Ba", "2i", 0.3041, 0.9251, 0.8476], ["Al", "2i", 0.0481, 0.1605, 0.0073], ["Al", "2i", 0.0797, 0.292, 0.7068], ["Al", "2i", 0.0839, 0.7888, 0.7035], ["Al", "2i", 0.3696, 0.863, 0.2045], ["Al", "2i", 0.3973, 0.3659, 0.1866], ["B", "2i", 0.0605, 0.9243, 0.3369], ["B", "2i", 0.0685, 0.426, 0.3344], ["B", "2i", 0.3195, 0.151, 0.0915], ["B", "2i", 0.3823, 0.6585, 0.0601], ["B", "2i", 0.401, 0.2154, 0.6562], ["B", "2i", 0.4035, 0.7153, 0.645], ["O", "1a", 0, 0, 0], ["O", "2i", 0.0344, 0.562, 0.3595], ["O", "2i", 0.0372, 0.0622, 0.3529], ["O", "2i", 0.053, 0.6355, 0.6663], ["O", "2i", 0.0594, 0.1353, 0.6659], ["O", "2i", 0.0593, 0.2857, 0.8665], ["O", "2i", 0.0746, 0.7686, 0.8643], ["O", "2i", 0.2041, 0.8472, 0.3304], ["O", "2i", 0.214, 0.3568, 0.3209], ["O", "2i", 0.2408, 0.1173, 0.0185], ["O", "2i", 0.2741, 0.3138, 0.6346], ["O", "2i", 0.2756, 0.8153, 0.6274], ["O", "2i", 0.3243, 0.2898, 0.0887], ["O", "2i", 0.3624, 0.7981, 0.0747], ["O", "2i", 0.3814, 0.554, 0.1672], ["O", "2i", 0.3953, 0.0429, 0.1674], ["O", "2i", 0.4039, 0.6351, 0.939], ["O", "2i", 0.4217, 0.5838, 0.6215], ["O", "2i", 0.4371, 0.0916, 0.6162], ["O", "2i", 0.4831, 0.2482, 0.7308], ["O", "2i", 0.4957, 0.2475, 0.3013]], "relaxed_in": "r²SCAN", "starting_structure": "a calculated one from the Materials Project"}, "ground_state": {"method": "r²SCAN", "program": "dft", "energy_above_hull_meV_per_atom": 0, "band_gap_eV": 5.13, "magnetic_order": "none"}, "notes_on_the_results": {"notes": ["The valence bands are as high at the zone-boundary point k = (0.5, 0.5, 0), to within 0.01 eV.", "Spin–orbit coupling doesn't change the gap in r²SCAN on this structure, and so is taken not to change HSE06's."], "on_the_method": {"known_error": "In our tests on 19 crystals other than halides to which it gave over 6 eV, HSE06 missed the measured gap, mostly an edge of absorption, by 0.65 eV on average, and was usually too narrow."}}, "run_times": {"this_property": ["HSE06 single point with band energies (71 atoms, 6 k-points, bands at 7 k-points): 78 s on 32 vCPUs (AMD EPYC).", "r²SCAN+SOC single point with band energies (71 atoms, 12 k-points, with a search for the band edges over many further k-points): 1.9 min on 16 vCPUs (AMD EPYC).", "Together these used 73 vCPU-minutes.", "Of these, the runs added for a study of the band edges with spin–orbit coupling (methods run: r²SCAN+SOC) used 31 vCPU-minutes.", "A calculation may also rest on runs that weren't added for it."]}}